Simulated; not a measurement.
{"step": "Si2Cl6* → SiCl2SiCl3* + Cl*", "covered_by": "Br*, 10 in the cell, or 6.5 a nm²", "face": "TaSi₂(10-12)", "about": "Part of a network of reactions for the thermal atomic layer deposition of TaSi2 on itself. The slab was cut from the crystal at rev-vdW-DF2's lattice (a = 4.800, c = 6.586 Å), and is 7.6 Å thick, with its lowest 52% of atoms held and Si outermost. In rev-vdW-DF2 it had the lowest surface energy of 24 endings of 6 low-index faces that aren't polar, each in its smallest cell, at chemical potentials midway between those of the film's equilibria with its two neighbouring solids. In rev-vdW-DF2's tests of this slab with Cl, CO and an adatom, a finer k-mesh than the energies' moved an energy of adsorption by up to 0.009 eV (0.6%), a wider cell (where the site was the same) by 0.01 eV (0.7%), and more held layers by 0.06 eV (3.8%), where the percentages are of those energies' mean size.", "method": "Plane-wave PAW DFT in our DFT code. rev-vdW-DF2 made the structures and vibrations, from starts that learned potentials proposed, and r²SCAN+rVV10, optB88-vdW and RPBE are single points on those structures. optB88-vdW is close kin to rev-vdW-DF2, so their agreement shows little. RPBE has no dispersion, so it binds large fragments too weakly, to the slab and to each other. A star marks what is adsorbed. Energies are electronic, with no zero-point energy unless they say so. PET-MAD ran with D3 dispersion. The slab is Ta27Si60, with its lowest 45 atoms held, in a cell of 1.53 nm² by 27.5 Å, with a dipole correction. Its k-mesh is 2×2 shifted for structures and 3×3 shifted for energies, which are extrapolated from a Gaussian smearing of 0.2 eV. Each energy had a search for lower electronic states. rev-vdW-DF2's also tested for a magnet, and the other methods have spin only where it found one. In a bond or a structure the slab's atoms are marked (s) and the layer's (l), and z is from the slab's highest atom under the layer alone. Atoms count as bonded within 1.22 times the sum of their covalent radii plus 0.1 Å, and hollows of different stacking aren't told apart. Wavenumbers are with the slab held still, so by the reduced mass the stretch of a bond to one of its atoms is too low, by up to about half where that atom is much the lighter. The layer is held still too, so the stretch of a heavy atom's bond to one of its light atoms can be several times too low. The layer's copies are spectators, and whatever the equation names is added to them. Every structure has that same count, which stay whole on the slab but are arranged anew, and its energy is taken against the layer alone, as its own search arranged it, which needn't be the lowest way. What is added can squeeze the spectators into the rest of a small cell, which can cost more than on a wide face at this coverage. Only a metal atom that is added, bare or in a complex, may bond to spectators, and not if one of its ligands is their like. Any other bond to one counts as another species, and so as another step. Whether such a layer would form, or last at a process's temperature, isn't tested here. Each reactant and product is at its lowest found, in a cell of its own with the whole layer. But Si2Cl6* was sought by landing the free molecule, so a lower form may lie behind a barrier. A path may pass through such a form, and the values still count from the given one.", "the_layer_alone_in_rev-vdW-DF2": {"copies_by_their_bonds": {"Br to 1 Si and 1 Ta": 6, "Br to 1 Si": 4}}, "search": "The learned potential PET-MAD began 18 scans and 40 guesses with the bonds half made, tried tops in 112 further arrangements of the spectators, and refined the lowest. DFT tried 1 of its lowest paths, and a lower one may exist. Moves between sites, of the spectators too, are taken to be faster than the step.", "known_errors": ["Against 15 barriers of small molecules on Ru, Rh, Ir and NiAl, derived from measurements (three are those of functionals that match molecular beams, one of them RPBE), the mean absolute error was 0.41 eV (46% of the mean size) in rev-vdW-DF2, 0.50 (55%) in r²SCAN+rVV10, 0.35 (39%) in optB88-vdW and 0.16 (18%) in RPBE. On average rev-vdW-DF2 put the 7 from the gas 0.56 eV (77%) too low, the 5 splittings on the surface 0.29 eV (31%) too low and the 3 recombinations 0.28 eV (22%) too high. In rev-vdW-DF2, 29 differences between them of over 0.2 eV (0.87 on average) were 58% off, and 86% had the right sign. So rev-vdW-DF2 missed our pass mark (0.2 eV and 25%, with differences under 50% off and 85% right in sign). RPBE met it. Trends between faces are barely tested. No measured case had a halogen, a precursor or a large ligand, or was on Mo or a silicide.", "That check is of clean faces. Among spectators only two values were checked, water's binding among O on Ru and CO's barrier to burning among O on Rh (with 0.44 of a layer, against the measured 0.5), and the mean absolute error was 0.18 eV (20% of the mean size) in rev-vdW-DF2, 0.33 (37%) in r²SCAN+rVV10, 0.18 (21%) in optB88-vdW and 0.27 (30%) in RPBE. These are too few for a pass.", "A lower arrangement may exist. A fragment that is no step's reactant has seldom had such a start.", "Of 161 random states and tops on covered faces, a search twice as long from another seed found one lower by over 0.1 eV for 29 (18%), by 1.12 eV at most, and only a higher one for 25. It found one for 1 of the 2 that had none.", "In 14 random cases with no spin in the narrower cells, VASP's r²SCAN+rVV10 gave the saddles' heights over their two ends within 0.008 eV of this program's on average (1.0% of their mean size), and 0.04 eV at worst."], "outcome": "The top is a saddle that was converged on DFT's forces, with a negative curvature along its mode. DFT relaxations from its two sides gave the structures before and after it. Those could stop at 0.05 eV/Å, so either may be a shelf and no true minimum. It's the highest point of a path of several stages, not all of which DFT followed.", "top_above_the_reactants_eV": {"covered": {"rev-vdW-DF2": 2.24, "r²SCAN+rVV10": 2.54, "optB88-vdW": 2.26, "RPBE": 3.39, "range": "1.15 eV, 44% of their mean size (0.30 eV without RPBE)"}, "clean": {"rev-vdW-DF2": 0.31, "r²SCAN+rVV10": 0.42, "optB88-vdW": 0.36, "RPBE": 0.74}}, "top_above_the_free_molecule_eV": {"covered": {"rev-vdW-DF2": 1.8, "r²SCAN+rVV10": 2.05, "optB88-vdW": 1.62, "RPBE": 3.74, "range": "2.12 eV, 92% of their mean size (0.43 eV without RPBE)", "signs": "agree"}, "clean": {"rev-vdW-DF2": -0.21, "r²SCAN+rVV10": -0.12, "optB88-vdW": -0.31, "RPBE": 1.15}}, "rise_of_the_top_from_the_clean_face_eV": {"rev-vdW-DF2": 2.01, "r²SCAN+rVV10": 2.18, "optB88-vdW": 1.92, "RPBE": 2.59, "range": "0.67 eV, 31% of their mean size (0.26 eV without RPBE)", "signs": "agree"}, "rates": {"about": "By transition-state theory, at kT/h over the highest in free energy of the top and the two sides, with no tunnelling, diffusion or count of equivalent paths. Where two fragments meet, a constant is per site, and is to be multiplied by both coverages. The adsorbate's atoms vibrate harmonically on a rigid slab, with imaginary modes and those under 50 cm⁻¹ raised to that, which understates the entropy of what is loosely bound. They leave out the layer's own vibrations and the entropy of its arrangements. The products apart have no energy here, so no rise to them is counted.", "°C": [200, 300, 400], "forward": {"rev-vdW-DF2_zero_point_change_to_the_top_eV": -0.02, "rev-vdW-DF2_prefactor_over_the_top_at_300_°C_per_s": "7.4e+11", "log10_rate_constant_per_s": {"rev-vdW-DF2": [-11.8, -7.7, -4.7], "r²SCAN+rVV10": [-15.0, -10.3, -7.0], "optB88-vdW": [-12.0, -7.8, -4.9], "RPBE": [-24.1, -17.8, -13.3], "range": [12.3, 10.1, 8.6], "range_without_RPBE": [3.2, 2.6, 2.3]}}, "from_the_gas": {"about": "Of an ideal gas that is trapped at every collision, and then either leaves or takes this step, on 15 sites a nm². It assumes a free way to where the path begins, which may be a ready hole in the layer, so the real chance may be orders of magnitude lower.", "collisions_per_site_and_s_at_10_Pa": [4900.0, 4500.0, 4100.0], "log10_chance_per_collision_if_the_way_in_is_free": {"rev-vdW-DF2": [-24.8, -21.3, -18.8], "r²SCAN+rVV10": [-27.6, -23.6, -20.7], "optB88-vdW": [-22.9, -19.7, -17.4], "RPBE": [-45.6, -38.4, -33.4], "range": [22.7, 18.7, 16.0], "range_without_RPBE": [4.7, 3.9, 3.3]}}}, "in_rev-vdW-DF2": {"apart": {"Si2Cl6*": "it lies clear of the slab"}, "along_the_path": {"before": {"eV_against_the_top_on_the_structures_mesh": -1.1, "parting_Si2–Cl3_Å": 2.05, "bonded": "it lies clear of the slab"}, "top": {"eV_against_the_top_on_the_structures_mesh": 0.0, "parting_Si2–Cl3_Å": 2.16, "bonded": "Si to 1 Si"}, "after": {"eV_against_the_top_on_the_structures_mesh": -0.44, "parting_Si2–Cl3_Å": 2.88, "bonded": "Si to 1 Si; Cl to 1 Si"}}, "at_the_top": {"bonds_to_the_slab_Å": {"Si2–Si(s)": [2.8]}, "own_bonds_Å": {"Cl1–Si2": 2.15, "Si2–Cl3": 2.16, "Si2–Cl4": 2.09, "Si2–Si5": 2.37, "Si5–Cl6": 2.06, "Si5–Cl7": 2.05, "Si5–Cl8": 2.06}, "bader_charge_e": -0.32, "bader_charges_e": {"Cl1": -0.68, "Si2": 1.84, "Cl3": -0.68, "Cl4": -0.72, "Si5": 2.08, "Cl6": -0.72, "Cl7": -0.72, "Cl8": -0.72}, "work_function_eV": {"the_layer_alone": 5.16, "with_it": 5.73}, "wavenumbers_cm-1": "82i 17 25 29 51 62 81 83 114 125 132 133 153 180 181 205 208 291 354 453 472 549 552 561", "to_the_nearest_spectators_Å": ["Cl3–Br(l) 3.22", "Cl1–Br(l) 3.23", "Cl4–Br(l) 3.31"], "structure_Å": "Cl1 0.00 0.00 2.37; Si2 -1.29 -1.69 2.71; Cl3 -2.97 -2.98 2.29; Cl4 0.13 -3.17 3.11; Si5 -1.96 -1.08 4.90; Cl6 -2.68 -2.75 5.86; Cl7 -0.33 -0.39 5.93; Cl8 -3.43 0.37 4.99; Si(s) -1.72 -1.27 -0.03; Br(l) -5.02 -5.46 2.16; Br(l) 2.34 2.21 2.17; Br(l) 2.71 -2.54 1.13"}}, "notes": ["In RPBE the reactant lies above the free molecule at this structure, so barriers and rates from that state mean little there."], "run_times": ["a search for a fragment's layers with the learned potential PET-MAD (109 atoms): 3,110 s on 16 vCPUs (AMD EPYC).", "anneals by molecular dynamics, and relaxations with a learned potential, and not DFT (97 atoms): 103 s on one shared H100.", "relaxations with a learned potential, and not DFT (97 atoms): 1 s on one shared H100.", "rev-vdW-DF2 relaxation of a slab in our DFT code, 5 runs (97 atoms): 126 to 178 s each on 16 vCPUs (AMD EPYC, Intel Xeon).", "rev-vdW-DF2 single point on a slab in our DFT code, with a search for lower electronic states, 4 runs (97 to 105 atoms): 44 to 431 s each on 16 vCPUs (AMD EPYC, Intel Xeon).", "a search for a fragment's poses with the learned potential PET-MAD (95 atoms): 950 s on 16 vCPUs (AMD EPYC).", "a search for a step's saddles with the learned potential PET-MAD, 2 runs (95 to 105 atoms): 1,772 to 3,145 s each on 16 vCPUs (AMD EPYC, Intel Xeon).", "a search for a fragment's poses among spectators with the learned potential PET-MAD (105 atoms): 561 s on 16 vCPUs (AMD EPYC).", "rev-vdW-DF2 search for a saddle and its ends in our DFT code, with the learned potential PET-MAD choosing the steps (105 atoms): 6,721 s on 16 vCPUs (Intel Xeon).", "r²SCAN+rVV10 single point on a slab in our DFT code, with a search for lower electronic states, 2 runs (97 to 105 atoms): 391 to 611 s each on 16 vCPUs (Intel Xeon).", "optB88-vdW single point on a slab in our DFT code, with a search for lower electronic states, 2 runs (97 to 105 atoms): 82 to 94 s each on 16 vCPUs (AMD EPYC, Intel Xeon).", "RPBE single point on a slab in our DFT code, with a search for lower electronic states, 2 runs (97 to 105 atoms): 147 to 177 s each on 16 vCPUs (Intel Xeon).", "rev-vdW-DF2 force constants of an adsorbate by finite differences in our DFT code, 2 runs (105 atoms): 684 to 812 s each on 16 vCPUs (Intel Xeon)."]}